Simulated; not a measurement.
{"formula": "NaBa4P3O", "space_group": "I4/mcm", "property": "relaxed structure and formation energy", "method": {"name": "r²SCAN+rVV10", "program": "dft"}, "notes": ["The hull is built from a list of measured and predicted phases of these elements, in the same method. Most of those were relaxed by a learned potential and then loosely by DFT, which in a few left the potential's cell as it was.", "A label such as P1 counts that element's sites, in the structure's order.", "The formation energy is relative to bcc Na, bcc Ba, black P (measured enthalpies usually start from red P or else from white P, which lies higher) and O₂ molecules.", "Our list of phases has no other structure of this formula, so none was compared.", "The gap in r²SCAN+rVV10 is typically 20 to 30% too narrow, by our tests."], "values": {"formation_energy_eV_per_atom": -1.527, "energy_above_hull_meV_per_atom": 11, "cohesive_energy_eV_per_atom": 4.14, "band_gap_eV": 1.19, "gap_is_direct": false, "least_direct_gap_eV": 1.44, "density_g_per_cm3": 4.49, "volume_Å3_per_atom": 27.98, "magnetic_order": "none", "dimensions_of_bonding": 3, "is_polar": false, "nearest_neighbours_Å": {"P–P": 2.28, "Ba–O": 2.53, "Ba–P": 3.27, "Na–P": 3.28}, "neighbours": {"Na": "4 P at 3.28 Å [NaP₄ square]", "Ba": "1 O at 2.53 Å and 5 P (2 at 3.27, 2 at 3.35 and 1 at 3.47 Å)", "P1": "8 Ba at 3.35 Å", "P2": "1 P at 2.28 Å, 6 Ba (4 at 3.27 and 2 at 3.47 Å) and 2 Na at 3.28 Å", "O": "4 Ba at 2.53 Å"}, "shortest_distances_of_other_pairs_Å": {"Ba–Ba": 3.64, "Na–Ba": 3.78}, "lowest_mixture_of_other_formulas": [{"formula": "Ba3P2O", "space_group": "Pbam", "share_of_atoms": 0.667, "formation_energy_eV_per_atom": -1.811, "structure_is_by_analogy": true}, {"formula": "NaBaP", "space_group": "P-62m", "share_of_atoms": 0.333, "formation_energy_eV_per_atom": -0.991, "structure_is_from": "the Materials Project"}], "energy_above_that_mixture_meV_per_atom": 11}, "structure": {"cell": {"a": 7.976, "c": 15.835}, "sites": [["Na", "4c", 0, 0, 0], ["Ba", "16l", 0.1733, 0.6733, 0.149], ["P", "4a", 0, 0, 0.25], ["P", "8h", 0.3987, 0.8987, 0], ["O", "4b", 0, 0.5, 0.25]], "relaxed_in": "r²SCAN+rVV10", "before_relaxation": {"source": "a guess, made by putting other elements into a known structure and scaling its cell", "space_group": "I4/mcm", "cell": {"a": 8.18, "c": 15.201}, "sites": [["Na", "4c", 0, 0, 0], ["Ba", "16l", 0.156, 0.656, 0.1546], ["P", "4a", 0, 0, 0.25], ["P", "8h", 0.3773, 0.8773, 0], ["O", "4b", 0, 0.5, 0.25]]}}, "notes_on_the_results": {"notes": ["DFT reaches this structure both by itself and after a learned potential has taken the relaxation's first steps. No distortion of lower symmetry was looked for, except any that an order of spins or orbitals brings, so the crystal may be unstable against one.", "Through its 4 P, Na shares edges with 8 Ba, and corners with 4 Na (Na–P–Na 119°) and 8 Ba. Through its 5 P and 1 O, Ba shares faces with 2 Ba, edges with 2 Na and 8 Ba, and corners with 2 Na and 10 Ba (Ba–P–Ba 123 to 150°).", "No moments survive from a start with parallel spins.", "The band gap is indirect, from Γ to the zone-boundary point k = (0.5, 0.5, 0). The least direct gap lies at a point near k = (0.3, 0.3, 0). Here k is in the reciprocal axes of the conventional cell."], "on_the_method": {"known_error": "On compounds with a large volume per atom in our tests, it missed measured formation enthalpies by 0.06 eV per atom and volumes by 1.7% on average. Its competing phases and elements may have used any of our builds. Put on one zero, their energies agreed within 0.13 meV per atom in nine of ten, but about one magnetic run in fifty ended in another state."}}, "run_times": {"relaxation_and_ground_state": ["The learned potential PET-MAD, first guess at the structure, which DFT may not use (18 atoms): 24 s on 4 vCPUs (Intel Xeon).", "r²SCAN+rVV10 single point, 3 runs (18 atoms): from 9 s to 25 s (both of those: 16 k-points, spin-polarised) on 4 vCPUs, summing to 54 s.", "r²SCAN+rVV10 relaxation, 2 runs (18 atoms, 16 k-points): 18 s (5 steps) and 38 s (6 steps) on 4 vCPUs (Intel Xeon).", "r²SCAN+rVV10 single point with band energies, 2 runs (18 atoms, 16 k-points): 6 s (bands at 46 k-points) and 7 s (bands at 41 k-points) on 16 vCPUs (AMD EPYC).", "Together these used 12 vCPU-minutes."]}}